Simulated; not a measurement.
{"formula": "Nb3S4", "space_group": "P6_3/m", "property": "core-level binding energy in X-ray photoemission", "of": {"line": "S 2p3/2"}, "method": {"name": "HSE06 without the valence electrons' spin–orbit coupling, with a core electron lifted to the Fermi level on one atom in a supercell of 42 atoms, and the valence electrons relaxed (ΔSCF)", "program": "dft", "known_error": "In our tests without moments, this calculation in HSE06 missed 25 measured lines of B to Ti by 0.45 eV on average, mostly on the low side."}, "notes": ["The sites of S are numbered as the structure lists them, and a value without a site is the mean over its atoms.", "The energies are the calculation's own, with no measured line to set their scale. In the supercell, the DFT code's search for a lower state of the electrons was off. Satellites, vibrations and surfaces are left out."], "structure": {"cell": {"a": 9.647, "c": 3.385}, "sites": [["Nb", "6h", 0.4851, 0.1117, 0.25], ["S", "2c", "1/3", "2/3", 0.25], ["S", "6h", 0.3461, 0.2881, 0.25]], "relaxed_in": "r²SCAN", "starting_structure": "a calculated one from the Materials Project"}, "values": {"binding_energy_from_the_fermi_level_eV": 161.63, "binding_energy_from_the_fermi_level_by_site_eV": {"S1": 162.27, "S2": 161.42}, "counted_from": "the Fermi level"}, "ground_state": {"method": "r²SCAN", "program": "dft", "energy_above_hull_meV_per_atom": 0, "magnetic_order": "none"}, "notes_on_the_results": {"notes": ["The same calculation in plain r²SCAN gives a mean of 163.71 eV. Part of that difference is the core's own, and alike in all of the element's crystals."]}, "run_times": {"this_property": ["HSE06 single point (14 atoms, 144 k-points): 1.9 min on 16 vCPUs (AMD EPYC).", "HSE06 ΔSCF core-level binding energy from a ground state and a spin-polarised core-hole run, 2 runs (42 atoms, 48 k-points): 18 to 77 min each on 32 vCPUs.", "r²SCAN single point (14 atoms, 144 k-points): 10 s on 4 vCPUs (AMD EPYC).", "r²SCAN ΔSCF core-level binding energy from a ground state and a spin-polarised core-hole run, 2 runs (42 atoms, 48 k-points): 2.4 to 3.1 min each on 16 vCPUs.", "Together these used 52 vCPU-hours."]}}